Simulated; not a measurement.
{"formula": "Ta2Ni3", "space_group": "P4/nmm", "property": "relaxed structure and formation energy", "method": {"name": "r²SCAN", "program": "dft", "known_error": "On alloys and other crystals with few anions or none in our tests, it missed measured formation enthalpies by 0.05 eV per atom and volumes by 1.5% on average. Its competing phases and elements may have used any of our builds. Put on one zero, their energies agreed within 0.13 meV per atom in nine of ten, but about one magnetic run in fifty ended in another state."}, "notes": ["A learned potential took the relaxation's first steps, and DFT finished it. No distortion of lower symmetry was looked for, except any that an order of spins or orbitals brings, so the crystal may be unstable against one.", "The values with spin–orbit coupling rest on a further run, with no atom moved. All the others leave it out.", "The hull is built from a list of measured and predicted phases of these elements, in the same method. Most of those were relaxed by a learned potential and then loosely by DFT, which in a few left the potential's cell as it was.", "In our tests the cohesive energies of 22 transition metals missed by 0.4 eV per atom on average, and a compound carries its elements' errors in proportion.", "The states at the Fermi level are averaged over about 0.1 eV.", "A label such as Ta1 counts that element's sites, in the structure's order.", "The formation energy is relative to bcc Ta and ferromagnetic fcc Ni.", "Our list of phases has no other structure of this formula, so none was compared."], "values": {"formation_energy_eV_per_atom": -0.287, "energy_above_hull_meV_per_atom": 23, "cohesive_energy_eV_per_atom": 6.26, "band_gap_eV": 0.0, "states_at_fermi_level_per_eV_per_atom": 0.43, "unenhanced_sommerfeld_coefficient_mJ_per_K2_per_mol_of_atoms": 1.01, "density_g_per_cm3": 13.29, "volume_Å3_per_atom": 13.44, "magnetic_order": "none", "formation_energy_with_spin_orbit_eV_per_atom": -0.293, "band_gap_with_spin_orbit_eV": 0.0, "states_at_fermi_level_with_spin_orbit_per_eV_per_atom": 0.43, "dimensions_of_bonding": 3, "is_polar": false, "nearest_neighbours_Å": {"Ta–Ni": 2.57}, "neighbours": {"Ta1": "6 Ni (4 at 2.58, 1 at 2.63 and 1 at 3.15 Å) and 8 Ta (4 at 2.89 and 4 at 3.14 Å)", "Ta2": "10 Ni at 2.57 to 2.62 Å and 4 Ta at 3.14 Å", "Ni1": "5 Ta (4 at 2.57 and 1 at 2.63 Å) and 5 Ni (4 at 2.59 and 1 at 2.61 Å)", "Ni2": "5 Ta (4 at 2.58 and 1 at 2.61 Å) and 5 Ni (4 at 2.58 and 1 at 2.61 Å)", "Ni3": "6 Ta (4 at 2.58, 1 at 2.62 and 1 at 3.15 Å) and 4 Ni at 2.59 Å [4 more Ni at 3.14 Å]"}, "lowest_mixture_of_other_formulas": [{"formula": "TaNi3", "space_group": "I4/mmm", "share_of_atoms": 0.64, "formation_energy_eV_per_atom": -0.341, "structure_is_from": "the Materials Project"}, {"formula": "Ta2Ni", "space_group": "I4/mcm", "share_of_atoms": 0.36, "formation_energy_eV_per_atom": -0.253, "structure_is_from": "the Materials Project"}], "energy_above_that_mixture_meV_per_atom": 23}, "structure": {"origin_choice": 2, "cell": {"a": 3.142, "c": 13.617}, "sites": [["Ta", "2c", 0.25, 0.25, 0.0677], ["Ta", "2c", 0.25, 0.25, 0.644], ["Ni", "2c", 0.25, 0.25, 0.2606], ["Ni", "2c", 0.25, 0.25, 0.452], ["Ni", "2c", 0.25, 0.25, 0.8365]], "relaxed_in": "r²SCAN", "before_relaxation": {"source": "a calculated one, made by putting other elements into a structure from the Materials Project or the Crystallography Open Database and relaxing it with the learned potential PET-OMat", "space_group": "P4/nmm", "origin_choice": 2, "cell": {"a": 3.166, "c": 13.707}, "sites": [["Ta", "2c", 0.25, 0.25, 0.0677], ["Ta", "2c", 0.25, 0.25, 0.644], ["Ni", "2c", 0.25, 0.25, 0.2606], ["Ni", "2c", 0.25, 0.25, 0.452], ["Ni", "2c", 0.25, 0.25, 0.8375]]}}, "notes_on_the_results": {"notes": ["No lower state came from starting with parallel spins."]}, "run_times": {"relaxation_and_ground_state": ["r²SCAN single point, 5 runs (10 atoms): from 8 s (64 k-points, spin-polarised) to 31 s (256 k-points, spin-polarised, light settings) on 4 vCPUs, summing to 89 s.", "r²SCAN relaxation (10 atoms, 288 k-points, 5 steps): 22 s on 4 vCPUs (Intel Xeon Platinum 8488C).", "r²SCAN single point with band energies (10 atoms, 324 k-points, bands at 175 k-points): 19 s on 4 vCPUs (AMD EPYC 9R45).", "r²SCAN single point with density of states (10 atoms, 243 k-points, 1,944-point k-mesh for the density of states): 24 s on 4 vCPUs (Intel Xeon Platinum 8488C).", "r²SCAN+SOC single point with density of states (10 atoms, 243 k-points, 1,944-point k-mesh for the density of states): 3.1 min on 4 vCPUs (Intel Xeon Platinum 8259CL).", "Together these used 23 vCPU-minutes."]}}